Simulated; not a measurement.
{"formula": "Na2Rh2NpS6", "space_group": "C2/m", "property": "Bader charges", "method": {"name": "r²SCAN, with Bader's analysis of the density", "program": "our DFT code", "known_error": "In our tests on over 100 crystals, our DFT code's and VASP's mean charges of an element differed by 0.01 e in the median, and by about 0.3 e at most, in perchlorates, where our DFT code's match a calculation with all the electrons."}, "notes": ["A Bader charge is not an oxidation state: in a salt it's usually smaller, and in an alloy it also counts how the atoms share the space.", "Our own script averages the atoms' charges, and gives any maximum of the density on a bond between two like atoms of a non-metal or metalloid to those atoms.", "The values leave out spin–orbit coupling.", "The remaining notes are on the crystal's structure and ground state.", "A partly filled 5f shell has several states in r²SCAN, and a calculation can end in one that is up to 0.1 eV per atom above the lowest, with another gap and another ranking of the magnetic orders.", "The ground state's moments on neptunium are the spins alone, without the orbital moments that spin–orbit coupling brings. The real moments on neptunium, and their order, may be quite different, or they may vanish.", "r²SCAN puts the filled 5f levels of neptunium too high and the empty ones too low, so the real gap may be much wider than r²SCAN's.", "r²SCAN can choose the wrong magnetic order, or give one to a crystal that really has none."], "caution": "The crystal's structure or ground state is in some doubt; see the notes after the results.", "structure": {"cell": {"a": 6.098, "b": 10.859, "c": 7.116, "beta": 106.36}, "sites": [["Na", "4g", 0, 0.1596, 0], ["Rh", "4h", 0, 0.3339, 0.5], ["Np", "2c", 0, 0, 0.5], ["S", "4i", 0.3011, 0, 0.2914], ["S", "8j", 0.2473, 0.1853, 0.704]], "relaxed_in": "r²SCAN", "starting_structure": "a calculated one from the Alexandria database"}, "values": {"mean_charges_e": {"Na": 0.86, "Rh": 0.6, "Np": 1.97, "S": -0.82}, "mean_basin_volumes_Å3": {"Na": 9.6, "Rh": 14.1, "Np": 18.6, "S": 26.6}}, "ground_state": {"method": "r²SCAN", "program": "our DFT code", "energy_above_hull_meV_per_atom": 17, "magnetic_order": "antiferromagnetic", "kind_of_order_is_decided_in_this_method": false}, "notes_on_the_results": {"notes": ["The remaining notes are on the crystal's structure and ground state.", "The magnetic order is undecided, since the orders that were compared may have ended in different structures or states."]}, "run_times": {"this_property": ["Our DFT code, r²SCAN single point with Bader charges (22 atoms, 90 k-points, spin-polarised): 4.5 min on 16 vCPUs (Intel Xeon)."]}}